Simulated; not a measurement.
{"formula": "Sr2CaRhO6", "space_group": "Fm-3m", "property": "orbital make-up of the electronic states", "method": {"name": "r²SCAN, with Löwdin's projections of the states", "program": "our DFT code", "known_error": "In our tests on 61 crystals, our DFT code and VASP agreed within 0.05 eV on a centre and 1 point on a share nine times in ten, but another choice of orbitals often changes a share by 10 to 60% of itself, and typically moves a centre by 0.1 eV, or by 0.3 for an early metal's d and 0.7 for a metal's p."}, "notes": ["Our DFT code projects the states on free atoms' orbitals, made orthogonal by Löwdin's method, and our own script averages over energy, so counts and shares are approximate.", "A shell's centre is the mean energy of the middle 80% of its filled states, over all its element's atoms, and its marks are the means around their 10% and 90% points. Its count includes its share of the bonds, so a formally empty shell has one too.", "What a shell has below the lowest energy that is counted, as in the 2s bands of N, O and F, is left out, so its count can be short.", "Energies are from the valence-band top, and states are counted down to −12 eV. A shell may have gaps between its marks, so its centre is a mean and needn't be a level. Weight in a distant band can pull a mark far out, and the centre too.", "The shares of the highest filled and the lowest empty state are means over any states that are degenerate with them. Those within 0.3 eV can differ, since a flatter band nearby can outweigh that state.", "The rest of the states lies in shells that aren't named, such as most elements' outer s, or in no orbital, as between the atoms. Most metals' empty p shells aren't projected on, so their neighbours' counts and shares take in part of that weight.", "The empty d shells of Sr and Ca are projected on for the shares, and not for the counts.", "The d shells of Sr and Ca are wide enough to take in part of the neighbours' states, so their weight in the filled states can be too high.", "The remaining notes are on the crystal's structure and ground state.", "r²SCAN can choose the wrong magnetic order, or give one to a crystal that really has none."], "caution": "The crystal's structure or ground state is in some doubt; see the notes after the results.", "values": {"filled_shells": {"Rh 4d": {"electrons_per_atom": 6.3, "centre_eV": -5.12, "lower_mark_eV": -6.0, "upper_mark_eV": -1.1}, "O 2p": {"electrons_per_atom": 5.1, "centre_eV": -2.08, "lower_mark_eV": -5.1, "upper_mark_eV": -0.5}}, "shares_within_0.3_eV_of_the_valence_band_top_percent": {"O 2p": 92, "Rh 4d": 5, "Sr 4d": 2, "the rest": 1}, "shares_within_0.3_eV_of_the_conduction_band_bottom_percent": {"Rh 4d": 49, "O 2p": 39, "Ca 3d": 6, "Sr 4d": 4, "the rest": 3}, "shares_of_the_highest_filled_state_percent": {"O 2p": 98, "Sr 4d": 1, "the rest": 1}, "shares_of_the_lowest_empty_state_percent": {"Rh 4d": 53, "O 2p": 30, "Ca 3d": 8, "Sr 4d": 5, "the rest": 4}}, "structure": {"cell": {"a": 8.198}, "sites": [["Sr", "8c", 0.25, 0.25, 0.25], ["Ca", "4a", 0, 0, 0], ["Rh", "4b", 0.5, 0.5, 0.5], ["O", "24e", 0.268, 0, 0]], "relaxed_in": "r²SCAN", "starting_structure": "a calculated one from the Alexandria database"}, "ground_state": {"method": "r²SCAN", "program": "our DFT code", "energy_above_hull_meV_per_atom": 48, "magnetic_order": "antiferromagnetic"}, "notes_on_the_results": {"notes": ["The remaining notes are on the crystal's structure and ground state.", "The crystal lies 48 meV per atom above another structure of this formula, one from Alexandria in space group P2_1/c.", "Without a U, the gap in r²SCAN of a compound with moments on an open d shell can be several times too narrow.", "The ground state leaves out spin–orbit coupling, which is strong on Rh, and can change or remove the moments, and with them the order and any gap."]}, "run_times": {"this_property": ["Our DFT code, r²SCAN single point with density of states, 2 runs (20 atoms, 100 k-points, 700-point k-mesh for the density of states, spin-polarised): 60 to 61 s each on 16 vCPUs (Intel Xeon).", "Of these, the runs added for the analysis of the shells (methods run: r²SCAN) used 16 vCPU-minutes.", "Of these, the runs added for the analysis of the band edges (methods run: r²SCAN) used 16 vCPU-minutes.", "A calculation may also rest on runs that weren't added for it."]}}